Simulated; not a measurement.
{"formula": "Co2SiO4", "space_group": "Pnma", "property": "refractive index and optical absorption", "method": {"name": "r²SCAN+U by independent particles, moved to HSE06's gap, without excitons, local fields, phonons or spin–orbit coupling", "program": "dft", "known_error": "We have no test on magnets, and in our tests on 54 other crystals with direct gaps over 1.2 eV, it missed the refractive index measured below the gap by 3% on average."}, "notes": ["In a magnet one shift for all transitions is crude, and those within an ion's own shell, which colour many such crystals, are missing.", "The onsets share the error of HSE06's gap. In our tests on 44 magnetic insulators of 3d metals, HSE06 missed the measured gap, mostly an edge of absorption, by 0.7 eV on average, and was usually too wide.", "The remaining notes are on the crystal's structure and ground state.", "In our tests on oxides, the gap in r²SCAN with a U missed measured ones by 0.5 eV on average, and was about as often too wide as too narrow.", "r²SCAN+U can choose the wrong magnetic order, or give one to a crystal that really has none."], "structure": {"cell": {"a": 10.268, "b": 6.014, "c": 4.798}, "sites": [["Co", "4a", 0, 0, 0], ["Co", "4c", 0.2247, 0.25, 0.4919], ["Si", "4c", 0.4057, 0.25, 0.9271], ["O", "4c", 0.0527, 0.25, 0.715], ["O", "4c", 0.4078, 0.25, 0.2655], ["O", "8d", 0.1634, 0.5334, 0.2807]], "relaxed_in": "r²SCAN+U (U = 2.3 eV on Co)", "starting_structure": "a measured one from the Crystallography Open Database"}, "values": {"refractive_index_at_long_wavelengths": 1.83, "electronic_permittivity": 3.34, "refractive_index_at_589_nm": 1.86, "refractive_index_at_589_nm_by_polarisation": {"along a": 1.84, "along b": 1.86, "along c": 1.87}, "birefringence_at_long_wavelengths": 0.032, "birefringence_at_589_nm": 0.034, "abbe_number": 43, "onset_of_direct_absorption_at_1_per_μm_eV": 4.42, "onset_above_band_gap_eV": 0.28, "onset_of_direct_absorption_at_10_per_μm_eV": 5.68, "direct_absorption_at_589_nm_per_μm": 0, "efficiency_of_an_ideal_solar_cell_0.5_μm_thick_by_direct_absorption_percent": 0.0}, "measured": ["Measured on Co2SiO4 (beta (modified spinel), Imma): refractive index 1.91 (at 589 nm, least principal value).", "Measured on Co2SiO4 (beta (modified spinel), Imma): refractive index 1.95 (at 589 nm, greatest principal value).", "Measured on Co2SiO4 (beta (modified spinel), Imma): refractive index 1.93 (at 589 nm, middle principal value)."], "ground_state": {"method": "r²SCAN+U", "program": "dft", "energy_above_hull_meV_per_atom": 0, "magnetic_order": "antiferromagnetic"}, "notes_on_the_results": {"notes": ["Every transition is moved up by 1.08 eV, which makes the least direct gap 4.14 eV, as in HSE06. That is also its band gap.", "The transition across r²SCAN+U's least direct gap, at Γ, is forbidden or nearly so: its Kane energy 2|p|²/m is under 0.01 eV. The first transition at that point whose mean Kane energy is 1 eV or more lies 2.39 eV higher.", "The polarisations' onsets lie close together: their spread, from where one reaches 1 per μm to where all do, is 0.06 eV.", "Up to 11 eV, the mean ε₂, smoothed, has a peak of 2.8 at 9.0 eV."]}, "run_times": {"this_property": ["HSE06 single point with band energies (28 atoms, 16 k-points, bands at 1 k-point, spin-polarised): 8.3 min on 16 vCPUs (AMD EPYC).", "r²SCAN+U single point with independent-particle optics, 2 runs (28 atoms, 120 k-points, spin-polarised): 3.1 min (1 k-point for the optics, 81 empty bands) and 31 min (111 empty bands) on 16 vCPUs (AMD EPYC).", "Together these used 11 vCPU-hours."]}}